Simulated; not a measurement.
{"subject": "Diffusion of Ni in place of Ti, with one Ti vacancy, along the (131) twin boundary of TiSi2 (C54)", "series": ["Vacancies, alone or with a guest, diffusing along the (131) twin boundary of TiSi2 (C54), in which the moving element changes", "Diffusion of Ni in place of Ti, with one Ti vacancy, along grain boundaries of TiSi2 (C54), in which the boundary changes"], "method": "Plane-wave PAW r²SCAN, at a cutoff of 480 eV, with no spin–orbit coupling, zero-point energy, tunnelling or entropy. The periodic cell has 144 sites and one defect, 8.3 Å from its images. Its size is fixed, as are the atoms at its second boundary, 13.7 Å away. The perfect crystal's cell has 96 sites, and meshes that are about as dense. The perfect crystal's lowest form was also relaxed in r²SCAN in a cell of 384 sites. That changes its lowest energy by -0.10 eV in r²SCAN, and the segregation energies count from there. PBEsol and RPBE take r²SCAN's change. The perfect crystal's barriers are still the smaller cell's. A learned potential proposed the defect's forms and the hops between them, some of several atoms at once, within about 4.5 Å of the boundary. An optimiser of ours then relaxed on r²SCAN's forces the forms that might be lowest, and the forms and saddles of the lowest routes, aiming at 0.03 eV/Å, on 5 k-points and with a Gaussian smearing of 0.25 eV. It passed by those of the host's hops that the potential, corrected by the case's DFT results, put about 0.3 eV or more under their route's top. For some lesser hop it found only a path that stays under the route's top, and no saddle. Hops in which atoms pass from site to site in a ring round the cell, or that take an antisite about half its width from the rest of the defect, were left out. Each relaxed hop was traced from end to end, in steps that move no atom by more than about 1 Å, so a short one may have no points but its ends and its top. No frequencies were calculated. Each energy is a single point on 27 k-points, with a search for lower electronic states, extrapolated from a smearing of 0.15 eV. There the program solves a few k-points and interpolates to the rest, and the search's trials take a coarser mesh. The other methods are such single points on r²SCAN's deciding structures, on 27 k-points, scaled to their own volume of TiSi2: PBEsol (360 eV, lengths × 0.996) and RPBE (360 eV, lengths × 1.0114). Lengths, charges and moments are r²SCAN's. A route is a chain of hops that carries Ni on without end, at least partly along the named direction, and its migration barrier is its highest point over that defect's lowest form. A guest and its vacancy or extra atom travel together, within about half the cell's width, so routes on which they part are left out. The perfect crystal's search was also given the hops of a route that a separate search of ours had found. Of the host's atoms only Ti was sent from site to site, so forms and routes with antisites weren't sought, though any that turned up count. They could raise or lower the barrier. Each migration barrier counts from the lowest state in its own cell, so where the boundary binds the mover it can have a higher one than the crystal and still carry more.", "known_errors": "In random cases without a gap, a second search, twice as hard and on another potential, changed the easiest direction's value by 0.03 eV on average (2% of the mean value), and by over 0.1 eV in 4 of 32, and the other direction's by 0.02 eV on average (1% of the mean value), and by over 0.1 eV in 3 of 32. In tests, mostly of metals' grain boundaries, a new search in a cell of about twice the area changed the easiest direction's value by 0.15 eV on average (8% of the mean value), and by over 0.1 eV in 7 of 12, and the other direction's by 0.13 eV on average (6% of the mean value), and by over 0.1 eV in 3 of 11. One ordered boundary or interface at 0 K isn't a real one, which is more disordered and has many routes. ", "lab_check": "Too few measurements could be compared to pass or fail our migration barriers in conducting compounds. The mean error of r²SCAN was 1.56 eV for 3 loosely measured activation energies of guests in films of TiN (205% of their size, with all of ours too high). Such measurements disagree widely, and a film may have open gaps between its grains.", "clean_boundary": {"method": "r²SCAN", "crystal": "C54", "disorientation_deg": 66.71, "energy_J_m2": 0.543, "excess_volume_A": -0.03, "work_of_separation_J_m2": 3.09, "roomiest_hole_radius_A": 1.89, "roomiest_hole_radius_in_the_bulk_A": 1.74, "repeat_in_coincidence_cells": 1, "found_by": "A search of 1,175 trials on interatomic potentials, ranked by the learned PET-MAD, varied the grains' slide, the boundary's number of atoms and its repeat, at the crystal's composition. r²SCAN relaxed the lowest candidates, and this is the lowest of those that ended soundly, or the simplest that ties with it."}, "doubts": ["At the boundary a lone Ti vacancy's lowest route passes through antisites in r²SCAN. Those weren't sought systematically beside the guest, so the guest's barrier may be too high, and its values don't compare with that vacancy's.", "Some of these results are doubtful; see the notes after them."], "in_the_perfect_crystal": [{"defect": "Ni in place of Ti, with one Ti vacancy", "searched": {"PET-MAD": {"starts": 30, "forms": 23, "paths": 107}, "r²SCAN": {"forms": 6, "paths": 7, "further_tops_looked_at": 5}}, "forms": [{"form": "A", "Ni": {"neighbours_A": {"Si": [2.43, 2.5, 2.52, 2.52, 2.67, 2.74, 2.79, 2.81, 2.83, 2.93]}, "next_atom_beyond_those_A": 3.16, "Voronoi_volume_A3": 14.1, "from_the_nearest_Ti_site_A": 0.06, "Bader_charge_e": -0.19, "moment_muB": 0.0}, "emptiest_Ti_site_before_it_was_emptied": {"neighbours_A": {"Si": [2.55, 2.55, 2.55, 2.55, 2.74, 2.74, 2.74, 2.74, 2.78, 2.78], "Ti": [3.19, 3.19, 3.19, 3.19]}, "next_atom_beyond_those_A": 4.18, "Voronoi_volume_A3": 14.0}, "nearest_atom_to_that_site_now_A": 2.38, "Ni_to_that_A": 3.16, "over_the_lowest_form_eV": {"r²SCAN": 0.0}}, {"form": "B", "Ni": {"neighbours_A": {"Si": [2.49, 2.5, 2.5, 2.56, 2.72, 2.75, 2.78, 2.82, 2.87, 2.93]}, "next_atom_beyond_those_A": 3.17, "Voronoi_volume_A3": 14.2, "from_the_nearest_Ti_site_A": 0.06, "Bader_charge_e": -0.16, "moment_muB": 0.0}, "emptiest_Ti_site_before_it_was_emptied": {"neighbours_A": {"Si": [2.55, 2.55, 2.55, 2.55, 2.74, 2.74, 2.74, 2.74, 2.78, 2.78], "Ti": [3.19, 3.19, 3.19, 3.19]}, "next_atom_beyond_those_A": 4.18, "Voronoi_volume_A3": 14.0}, "nearest_atom_to_that_site_now_A": 2.41, "Ni_to_that_A": 4.86, "over_the_lowest_form_eV": {"r²SCAN": 0.27}}, {"form": "C", "Ni": {"neighbours_A": {"Si": [2.42, 2.43, 2.48, 2.56, 2.57, 2.7, 2.71, 2.87, 3.01]}, "next_atom_beyond_those_A": 3.06, "Voronoi_volume_A3": 14.0, "from_the_nearest_Ti_site_A": 0.22, "Bader_charge_e": -0.21, "moment_muB": 0.0}, "emptiest_Ti_site_before_it_was_emptied": {"neighbours_A": {"Si": [2.55, 2.55, 2.55, 2.55, 2.74, 2.74, 2.74, 2.74, 2.78, 2.78], "Ti": [3.19, 3.19, 3.19, 3.19]}, "next_atom_beyond_those_A": 4.18, "Voronoi_volume_A3": 14.0}, "nearest_atom_to_that_site_now_A": 2.28, "Ni_to_that_A": 4.86, "over_the_lowest_form_eV": {"r²SCAN": 0.33}}, {"form": "D", "Ni": {"neighbours_A": {"Si": [2.09, 2.09, 2.13, 2.16]}, "next_atom_beyond_those_A": 2.54, "Voronoi_volume_A3": 11.8, "from_the_nearest_Ti_site_A": 2.49, "Bader_charge_e": -1.62, "moment_muB": 0.0}, "emptiest_Ti_site_before_it_was_emptied": {"neighbours_A": {"Si": [2.55, 2.55, 2.55, 2.55, 2.74, 2.74, 2.74, 2.74, 2.78, 2.78], "Ti": [3.19, 3.19, 3.19, 3.19]}, "next_atom_beyond_those_A": 4.18, "Voronoi_volume_A3": 14.0}, "nearest_atom_to_that_site_now_A": 2.37, "Ni_to_that_A": 2.95, "over_the_lowest_form_eV": {"r²SCAN": 2.18}}], "main_hops": [{"hop": 1, "between_forms": ["C", "B"], "atoms_that_move_A": [["Ti", 3.25]], "Ti_at_the_top": {"neighbours_A": {"Si": [2.41, 2.42, 2.59, 2.62, 2.66, 2.78, 2.87]}, "next_atom_beyond_those_A": 3.66, "Voronoi_volume_A3": 17.9, "Bader_charge_e": 1.24, "moment_muB": 0.0}, "top_over_its_two_ends_eV": {"r²SCAN": [3.18, 3.25]}, "top_over_the_lowest_form_eV": {"r²SCAN": 3.52}}, {"hop": 2, "between_forms": ["D", "B"], "atoms_that_move_A": [["Ni", 2.94]], "Ni_at_the_top": {"neighbours_A": {"Si": [2.15, 2.34, 2.38, 2.39, 2.49], "Ti": [2.42]}, "next_atom_beyond_those_A": 3.09, "Voronoi_volume_A3": 14.7, "Bader_charge_e": -0.56, "moment_muB": 0.0}, "top_over_its_two_ends_eV": {"r²SCAN": [1.34, 3.26]}, "top_over_the_lowest_form_eV": {"r²SCAN": 3.52}}], "lowest_route_in_any_direction": {"hops_in_a_repeat": 12, "repeat_A": 4.88, "highest_hop": 2, "migration_barrier_eV": {"r²SCAN": 3.52, "PBEsol": 4.01, "RPBE": 3.5}}}], "at_the_boundary": [{"defect": "Ni in place of Ti, with one Ti vacancy", "searched": {"PET-MAD": {"starts": 128, "forms": 190, "paths": 931}, "r²SCAN": {"forms": 53, "paths": 39, "further_tops_looked_at": 24}}, "forms": [{"form": "A", "Ni": {"height_A": 1.27, "neighbours_A": {"Si": [2.36, 2.43, 2.52, 2.53, 2.54, 2.56, 2.61, 2.63, 2.81]}, "next_atom_beyond_those_A": 3.01, "Voronoi_volume_A3": 12.9, "from_the_nearest_Ti_site_A": 0.32, "Bader_charge_e": -0.37, "moment_muB": 0.0}, "emptiest_Ti_site_before_it_was_emptied": {"height_A": 0.96, "neighbours_A": {"Si": [2.52, 2.57, 2.57, 2.59, 2.59, 2.65, 2.71, 2.74, 2.77]}, "next_atom_beyond_those_A": 3.11, "Voronoi_volume_A3": 14.2}, "nearest_atom_to_that_site_now_A": 2.33, "Ni_to_that_A": 4.88, "over_the_lowest_form_eV": {"r²SCAN": 0.0}}, {"form": "B", "Ni": {"height_A": 1.2, "neighbours_A": {"Si": [2.38, 2.42, 2.54, 2.57, 2.57, 2.58, 2.62, 2.63, 2.77], "Ti": [3.0]}, "next_atom_beyond_those_A": 3.08, "Voronoi_volume_A3": 13.2, "from_the_nearest_Ti_site_A": 0.27, "Bader_charge_e": -0.29, "moment_muB": 0.0}, "emptiest_Ti_site_before_it_was_emptied": {"height_A": 1.81, "neighbours_A": {"Si": [2.49, 2.51, 2.57, 2.64, 2.7, 2.71, 2.73, 2.81, 2.83, 2.84]}, "next_atom_beyond_those_A": 3.13, "Voronoi_volume_A3": 14.3}, "nearest_atom_to_that_site_now_A": 2.14, "Ni_to_that_A": 4.05, "over_the_lowest_form_eV": {"r²SCAN": 0.28}}, {"form": "C", "Ni": {"height_A": 4.37, "neighbours_A": {"Si": [2.43, 2.49, 2.49, 2.54, 2.61, 2.62, 2.74, 2.88], "Ti": [3.03]}, "next_atom_beyond_those_A": 3.09, "Voronoi_volume_A3": 14.2, "from_the_nearest_Ti_site_A": 0.21, "Bader_charge_e": -0.21, "moment_muB": 0.0}, "emptiest_Ti_site_before_it_was_emptied": {"height_A": 1.81, "neighbours_A": {"Si": [2.49, 2.51, 2.57, 2.64, 2.7, 2.71, 2.73, 2.81, 2.83, 2.84]}, "next_atom_beyond_those_A": 3.13, "Voronoi_volume_A3": 14.3}, "nearest_atom_to_that_site_now_A": 2.17, "Ni_to_that_A": 4.91, "over_the_lowest_form_eV": {"r²SCAN": 0.31}}, {"form": "D", "Ni": {"height_A": 1.2, "neighbours_A": {"Si": [2.4, 2.45, 2.54, 2.54, 2.57, 2.63, 2.67, 2.67, 2.76], "Ti": [3.01]}, "next_atom_beyond_those_A": 3.11, "Voronoi_volume_A3": 13.3, "from_the_nearest_Ti_site_A": 0.24, "Bader_charge_e": -0.27, "moment_muB": 0.0}, "emptiest_Ti_site_before_it_was_emptied": {"height_A": 1.81, "neighbours_A": {"Si": [2.49, 2.51, 2.57, 2.64, 2.7, 2.71, 2.73, 2.81, 2.83, 2.84]}, "next_atom_beyond_those_A": 3.13, "Voronoi_volume_A3": 14.3}, "nearest_atom_to_that_site_now_A": 2.27, "Ni_to_that_A": 3.89, "over_the_lowest_form_eV": {"r²SCAN": 0.32}}, {"form": "E", "Ni": {"height_A": 2.21, "neighbours_A": {"Si": [2.34, 2.37, 2.51, 2.54, 2.57, 2.64, 2.71, 2.77]}, "next_atom_beyond_those_A": 2.95, "Voronoi_volume_A3": 13.3, "from_the_nearest_Ti_site_A": 0.41, "Bader_charge_e": -0.3, "moment_muB": 0.0}, "emptiest_Ti_site_before_it_was_emptied": {"height_A": 0.96, "neighbours_A": {"Si": [2.52, 2.57, 2.57, 2.59, 2.59, 2.65, 2.71, 2.74, 2.77]}, "next_atom_beyond_those_A": 3.11, "Voronoi_volume_A3": 14.2}, "nearest_atom_to_that_site_now_A": 2.24, "Ni_to_that_A": 4.05, "over_the_lowest_form_eV": {"r²SCAN": 0.48}}, {"form": "F", "Ni": {"height_A": 1.28, "neighbours_A": {"Si": [2.34, 2.5, 2.54, 2.55, 2.57, 2.61, 2.63, 2.66, 2.66]}, "next_atom_beyond_those_A": 3.04, "Voronoi_volume_A3": 13.1, "from_the_nearest_Ti_site_A": 0.34, "Bader_charge_e": -0.33, "moment_muB": 0.0}, "emptiest_Ti_site_before_it_was_emptied": {"height_A": 1.34, "neighbours_A": {"Si": [2.5, 2.54, 2.55, 2.56, 2.6, 2.63, 2.69, 2.72, 2.78], "Ti": [3.11, 3.13, 3.16, 3.18, 3.25]}, "next_atom_beyond_those_A": 4.08, "Voronoi_volume_A3": 14.0}, "nearest_atom_to_that_site_now_A": 2.35, "Ni_to_that_A": 4.92, "over_the_lowest_form_eV": {"r²SCAN": 0.6}}, {"form": "G", "Ni": {"height_A": 2.3, "neighbours_A": {"Si": [2.34, 2.35, 2.44, 2.47, 2.51, 2.67, 2.69, 2.87], "Ti": [2.92]}, "next_atom_beyond_those_A": 2.98, "Voronoi_volume_A3": 13.2, "from_the_nearest_Ti_site_A": 0.51, "Bader_charge_e": -0.35, "moment_muB": 0.0}, "emptiest_Ti_site_before_it_was_emptied": {"height_A": 4.19, "neighbours_A": {"Si": [2.54, 2.54, 2.55, 2.55, 2.71, 2.74, 2.74, 2.75, 2.77, 2.9], "Ti": [3.18, 3.18, 3.18, 3.19]}, "next_atom_beyond_those_A": 3.99, "Voronoi_volume_A3": 14.1}, "nearest_atom_to_that_site_now_A": 2.4, "Ni_to_that_A": 4.53, "over_the_lowest_form_eV": {"r²SCAN": 0.73}}, {"form": "H", "Ni": {"height_A": 4.38, "neighbours_A": {"Si": [2.36, 2.49, 2.5, 2.51, 2.51, 2.66, 2.82, 3.01]}, "next_atom_beyond_those_A": 3.08, "Voronoi_volume_A3": 14.2, "from_the_nearest_Ti_site_A": 0.2, "Bader_charge_e": -0.22, "moment_muB": 0.0}, "emptiest_Ti_site_before_it_was_emptied": {"height_A": 3.57, "neighbours_A": {"Si": [2.54, 2.55, 2.55, 2.57, 2.62, 2.68, 2.73, 2.76, 2.77, 2.79], "Ti": [3.19, 3.19, 3.22, 3.27]}, "next_atom_beyond_those_A": 4.13, "Voronoi_volume_A3": 13.9}, "nearest_atom_to_that_site_now_A": 2.3, "Ni_to_that_A": 4.6, "over_the_lowest_form_eV": {"r²SCAN": 1.29}}, {"form": "I", "Ni": {"height_A": 4.26, "neighbours_A": {"Si": [2.44, 2.49, 2.52, 2.59, 2.65, 2.65, 2.78, 2.94, 2.95, 2.97]}, "next_atom_beyond_those_A": 3.11, "Voronoi_volume_A3": 14.2, "from_the_nearest_Ti_site_A": 0.12, "Bader_charge_e": -0.19, "moment_muB": 0.0}, "emptiest_Ti_site_before_it_was_emptied": {"height_A": 4.19, "neighbours_A": {"Si": [2.54, 2.54, 2.55, 2.55, 2.71, 2.74, 2.74, 2.75, 2.77, 2.9], "Ti": [3.18, 3.18, 3.18, 3.19]}, "next_atom_beyond_those_A": 3.99, "Voronoi_volume_A3": 14.1}, "nearest_atom_to_that_site_now_A": 2.38, "Ni_to_that_A": 4.82, "over_the_lowest_form_eV": {"r²SCAN": 1.29}}], "main_hops": [{"hop": 1, "between_forms": ["E", "D"], "atoms_that_move_A": [["Ni", 4.24]], "Ni_at_the_top": {"height_A": 0.49, "neighbours_A": {"Si": [2.13, 2.15, 2.22]}, "next_atom_beyond_those_A": 2.52, "Voronoi_volume_A3": 15.8, "Bader_charge_e": -0.67, "moment_muB": 0.0}, "top_over_its_two_ends_eV": {"r²SCAN": [2.43, 2.59]}, "top_over_the_lowest_form_eV": {"r²SCAN": 2.91}}, {"hop": 2, "between_forms": ["C", "G"], "atoms_that_move_A": [["Ni", 4.71]], "Ni_at_the_top": {"height_A": 2.48, "neighbours_A": {"Si": [2.1, 2.11, 2.13]}, "next_atom_beyond_those_A": 2.57, "Voronoi_volume_A3": 13.7, "Bader_charge_e": -1.08, "moment_muB": 0.0}, "top_over_its_two_ends_eV": {"r²SCAN": [3.08, 2.65]}, "top_over_the_lowest_form_eV": {"r²SCAN": 3.39}}, {"hop": 3, "between_forms": ["F", "B"], "atoms_that_move_A": [["Ti", 3.2]], "Ti_at_the_top": {"height_A": 1.55, "neighbours_A": {"Si": [2.44, 2.46, 2.48, 2.49]}, "next_atom_beyond_those_A": 2.75, "Voronoi_volume_A3": 17.7, "Bader_charge_e": 1.24, "moment_muB": -0.0}, "top_over_its_two_ends_eV": {"r²SCAN": [3.0, 3.32]}, "top_over_the_lowest_form_eV": {"r²SCAN": 3.6}}, {"hop": 4, "between_forms": ["H", "I"], "atoms_that_move_A": [["Ti", 3.29]], "Ti_at_the_top": {"height_A": 3.84, "neighbours_A": {"Si": [2.44, 2.45, 2.48, 2.5]}, "next_atom_beyond_those_A": 2.78, "Voronoi_volume_A3": 17.7, "Bader_charge_e": 1.24, "moment_muB": 0.0}, "top_over_its_two_ends_eV": {"r²SCAN": [3.21, 3.2]}, "top_over_the_lowest_form_eV": {"r²SCAN": 4.49}}], "lowest_route_along_[10-1]": {"hops_in_a_repeat": 17, "repeat_A": {"[10-1]": 4.88, "normal to [10-1]": 0.0}, "highest_hop": 3, "migration_barrier_eV": {"r²SCAN": 3.6, "PBEsol": 3.53, "RPBE": 3.25}}, "lowest_route_along_the_normal_to_[10-1]": {"hops_in_a_repeat": 17, "repeat_A": {"[10-1]": 6.26, "normal to [10-1]": 7.48}, "highest_hop": 4, "migration_barrier_eV": {"r²SCAN": 4.49, "PBEsol": 4.55, "RPBE": 4.16}}}], "result": {"in the perfect crystal": {"migration_barrier_eV": {"r²SCAN": 3.52, "PBEsol": 4.01, "RPBE": 3.5}}, "along [10-1]": {"migration_barrier_eV": {"r²SCAN": 3.6, "PBEsol": 3.53, "RPBE": 3.25}}, "along the normal to [10-1]": {"migration_barrier_eV": {"r²SCAN": 4.49, "PBEsol": 4.55, "RPBE": 4.16}}, "segregation_energy_eV_negative_if_bound": {"r²SCAN": -1.43, "PBEsol": -1.28, "RPBE": -1.24}, "easiest_top_over_the_lowest_state_in_the_perfect_crystal_eV": {"r²SCAN": 2.18, "PBEsol": 2.24, "RPBE": 2.01}, "easiest_direction_less_the_perfect_crystal_eV": {"r²SCAN": 0.08, "PBEsol": -0.48, "RPBE": -0.25}, "agreement": "The methods disagree on the sign. In PBEsol and RPBE the migration barrier is lower along the boundary. In r²SCAN the migration barrier is higher along the boundary. They span 0.56 eV, or 117% of the largest.", "with_the_segregation_energy_counted": {"about": "That difference plus the segregation energy is the change in the activation energy of the flux that this defect carries, while it's dilute and in equilibrium with the perfect crystal. A strongly bound one soon fills its sites, and then gains less. Another defect may carry more.", "easiest_direction_less_the_perfect_crystal_eV": {"r²SCAN": -1.34, "PBEsol": -1.77, "RPBE": -1.49}, "agreement": "The methods agree on the sign. In r²SCAN, PBEsol and RPBE that flux has a lower activation energy along the boundary. They span 0.43 eV, or 24% of the largest."}, "log10_rates": {"about": "The common logarithm of (kT/h) exp(−E/kT), per second, with that migration barrier as E. The prefactor is assumed, and entropies and correlation are left out, so it may be off by a few powers of ten. It's for a defect that is already there.", "at_100_C": {"easiest direction": {"r²SCAN": -35.7, "PBEsol": -34.8, "RPBE": -31.0, "spread": 4.7}, "perfect crystal": {"r²SCAN": -34.7, "PBEsol": -41.3, "RPBE": -34.4, "spread": 6.9}}, "at_400_C": {"easiest direction": {"r²SCAN": -13.8, "PBEsol": -13.3, "RPBE": -11.2, "spread": 2.6}, "perfect crystal": {"r²SCAN": -13.2, "PBEsol": -16.9, "RPBE": -13.1, "spread": 3.8}}}}, "structures": {"of": "Ni in place of Ti, with one Ti vacancy, at the boundary, relaxed in r²SCAN", "cell_A": [[6.2638, 7.4844, 0.0], [-3.5063, 7.4844, 0.0], [0.0, 0.0, 27.4326]], "boundary_at_z_A": 13.72, "symbols": "Si Si Si Si Si Si Si Si Si Si Si Si Si Si Si Si Ti Ti Ti Ti Ti Ti Ti Ti Si Si Si Si Si Si Si Si Si Si Si Si Si Si Si Si Si Si Si Si Si Si Si Si Si Si Si Si Si Si Si Si Si Si Si Si Si Si Si Si Si Si Si Si Si Si Si Si Si Si Si Si Si Si Si Si Si Si Si Si Si Si Si Si Si Si Si Si Si Si Si Si Si Si Si Si Si Si Si Si Ti Ti Ti Ti Ti Ti Ti Ti Ti Ti Ti Ti Ti Ti Ti Ti Ti Ti Ti Ti Ti Ti Ti Ti Ti Ti Ti Ti Ti Ti Ti Ti Ti Ti Ti Ti Ti Ti Ni", "lowest_form_A": [[5.22, 5.35, 0.4], [2.6, 0.58, 0.45], [0.2, 0.77, 0.92], [3.83, 3.39, 1.12], [1.33, 4.38, 25.55], [2.51, 1.89, 25.68], [2.54, 6.44, 25.9], [4.92, 1.69, 26.01], [6.6, 12.84, 0.4], [3.98, 8.06, 0.45], [1.58, 8.26, 0.92], [5.21, 10.88, 1.12], [2.71, 11.86, 25.55], [3.89, 9.37, 25.68], [3.92, 13.92, 25.9], [6.3, 9.17, 26.01], [1.4, 2.96, 0.41], [2.74, 5.87, 0.96], [4.99, 6.91, 25.63], [3.79, 4.06, 26.09], [2.78, 10.45, 0.41], [4.12, 13.36, 0.96], [6.37, 14.4, 25.63], [5.17, 11.55, 26.09], [2.58, 1.94, 2.67], [1.45, 4.5, 2.74], [3.88, 4.83, 3.24], [2.68, 7.36, 3.3], [1.41, 5.98, 4.97], [3.77, 1.03, 5.02], [1.32, 1.36, 5.51], [5.04, 3.89, 5.58], [3.76, 2.49, 7.23], [2.59, 5.03, 7.31], [5.03, 5.37, 7.82], [2.49, 0.41, 7.87], [2.59, 6.5, 9.52], [4.92, 1.53, 9.6], [2.48, 1.89, 10.06], [1.31, 4.41, 10.11], [4.9, 3.03, 11.85], [3.74, 5.54, 11.94], [3.65, 1.0, 12.37], [1.33, 5.76, 12.29], [0.9, 1.86, 14.07], [3.72, 7.09, 14.17], [6.1, 6.65, 14.73], [2.48, 4.05, 14.87], [3.71, 5.59, 16.31], [4.8, 2.94, 16.27], [2.41, 2.65, 16.94], [3.59, 0.19, 16.97], [4.85, 1.51, 18.67], [2.49, 6.45, 18.71], [4.95, 6.12, 19.23], [1.25, 3.61, 19.26], [2.51, 5.0, 20.92], [3.67, 2.46, 21.0], [1.24, 2.11, 21.51], [3.77, 7.07, 21.58], [3.66, 0.98, 23.24], [1.35, 5.95, 23.27], [3.8, 5.59, 23.77], [4.94, 3.07, 23.84], [3.96, 9.43, 2.67], [2.82, 11.98, 2.74], [5.26, 12.31, 3.23], [4.06, 14.85, 3.3], [2.79, 13.47, 4.97], [5.15, 8.51, 5.01], [2.7, 8.85, 5.52], [6.41, 11.38, 5.58], [5.13, 9.98, 7.23], [3.96, 12.51, 7.3], [6.4, 12.86, 7.81], [3.87, 7.9, 7.89], [3.96, 13.98, 9.51], [6.29, 9.03, 9.59], [3.85, 9.36, 10.12], [2.68, 11.89, 10.14], [6.27, 10.54, 11.77], [5.11, 13.07, 11.98], [5.08, 8.56, 12.55], [2.71, 13.29, 12.32], [2.49, 9.46, 14.21], [4.99, 14.69, 14.14], [7.44, 14.59, 14.36], [3.85, 11.59, 14.89], [5.09, 13.1, 16.33], [6.21, 10.47, 16.48], [3.74, 10.14, 17.01], [4.96, 7.62, 17.07], [6.23, 9.02, 18.68], [3.89, 13.95, 18.72], [6.33, 13.63, 19.18], [2.62, 11.08, 19.27], [3.89, 12.48, 20.93], [5.05, 9.94, 21.01], [2.61, 9.59, 21.51], [5.16, 14.56, 21.57], [5.04, 8.47, 23.24], [2.73, 13.43, 23.27], [5.18, 13.08, 23.77], [6.32, 10.56, 23.83], [5.13, 6.97, 2.62], [5.03, 2.37, 3.24], [2.59, 3.51, 5.0], [3.85, 6.38, 5.56], [0.04, 0.02, 7.26], [1.31, 2.88, 7.84], [3.76, 4.02, 9.56], [5.03, 6.9, 10.2], [1.24, 0.54, 11.8], [2.44, 3.39, 12.41], [4.9, 4.53, 14.12], [1.11, 0.53, 16.41], [1.25, 5.15, 16.88], [3.69, 3.98, 18.68], [2.42, 1.12, 19.24], [6.22, 7.46, 20.98], [4.95, 4.6, 21.54], [2.51, 3.46, 23.23], [1.23, 0.6, 23.86], [6.51, 14.46, 2.63], [6.41, 9.86, 3.24], [3.97, 10.99, 4.99], [5.23, 13.86, 5.54], [1.43, 7.5, 7.27], [2.69, 10.38, 7.86], [5.12, 11.5, 9.54], [6.4, 14.37, 10.18], [2.61, 7.99, 11.89], [3.84, 10.87, 12.47], [6.27, 12.0, 14.14], [2.53, 8.0, 16.39], [2.63, 12.6, 16.94], [5.06, 11.48, 18.7], [3.78, 8.6, 19.25], [7.6, 14.94, 20.98], [6.33, 12.08, 21.53], [3.88, 10.95, 23.24], [2.6, 8.09, 23.86], [-1.35, 1.7, 14.99]], "top_of_the_easiest_route_A": [[5.22, 5.35, 0.4], [2.6, 0.58, 0.45], [0.2, 0.77, 0.92], [3.83, 3.39, 1.12], [1.33, 4.38, 25.55], [2.51, 1.89, 25.68], [2.54, 6.44, 25.9], [4.92, 1.69, 26.01], [6.6, 12.84, 0.4], [3.98, 8.06, 0.45], [1.58, 8.26, 0.92], [5.21, 10.88, 1.12], [2.71, 11.86, 25.55], [3.89, 9.37, 25.68], [3.92, 13.92, 25.9], [6.3, 9.17, 26.01], [1.4, 2.96, 0.41], [2.74, 5.87, 0.96], [4.99, 6.91, 25.63], [3.79, 4.06, 26.09], [2.78, 10.45, 0.41], [4.12, 13.36, 0.96], [6.37, 14.4, 25.63], [5.17, 11.55, 26.09], [2.59, 1.95, 2.66], [1.46, 4.51, 2.73], [3.9, 4.84, 3.21], [2.7, 7.37, 3.28], [1.44, 6.01, 4.96], [3.8, 1.05, 5.01], [1.36, 1.4, 5.49], [5.06, 3.91, 5.54], [3.8, 2.53, 7.21], [2.62, 5.1, 7.28], [5.08, 5.42, 7.75], [2.53, 0.45, 7.86], [2.61, 6.52, 9.46], [5.03, 1.68, 9.67], [2.58, 2.0, 10.06], [1.34, 4.47, 10.15], [4.78, 3.47, 11.7], [3.68, 5.75, 12.0], [4.1, 1.25, 12.48], [1.28, 5.9, 12.34], [0.98, 1.91, 13.96], [3.54, 7.01, 14.14], [5.95, 6.68, 14.74], [2.4, 4.0, 14.88], [3.65, 5.5, 16.37], [4.77, 2.94, 16.52], [2.32, 2.59, 17.02], [3.5, 0.07, 17.09], [4.8, 1.49, 18.69], [2.45, 6.42, 18.75], [4.91, 6.09, 19.25], [1.19, 3.57, 19.3], [2.48, 4.97, 20.95], [3.64, 2.43, 21.03], [1.2, 2.09, 21.54], [3.75, 7.05, 21.59], [3.65, 0.97, 23.26], [1.34, 5.93, 23.29], [3.79, 5.58, 23.78], [4.93, 3.06, 23.84], [3.97, 9.44, 2.67], [2.84, 11.99, 2.73], [5.28, 12.33, 3.22], [4.08, 14.86, 3.29], [2.83, 13.49, 4.95], [5.18, 8.53, 4.99], [2.73, 8.86, 5.48], [6.45, 11.41, 5.56], [5.2, 10.0, 7.21], [4.02, 12.54, 7.28], [6.46, 12.91, 7.8], [3.92, 7.9, 7.82], [4.03, 14.02, 9.49], [6.41, 9.07, 9.57], [3.99, 9.32, 9.83], [2.74, 11.92, 10.02], [6.18, 10.63, 11.79], [5.11, 12.94, 11.93], [5.41, 8.36, 12.4], [2.74, 13.33, 12.36], [2.21, 9.43, 14.4], [4.94, 14.57, 14.13], [7.36, 14.19, 14.73], [3.75, 11.5, 14.75], [4.99, 13.03, 16.3], [6.17, 10.43, 16.46], [3.72, 10.14, 16.93], [4.91, 7.57, 17.07], [6.18, 8.97, 18.7], [3.84, 13.91, 18.72], [6.28, 13.57, 19.25], [2.57, 11.05, 19.3], [3.86, 12.46, 20.94], [5.02, 9.91, 21.02], [2.58, 9.58, 21.52], [5.13, 14.53, 21.6], [5.03, 8.45, 23.25], [2.72, 13.42, 23.28], [5.17, 13.06, 23.78], [6.31, 10.55, 23.84], [5.14, 6.98, 2.63], [5.04, 2.38, 3.22], [2.62, 3.54, 4.98], [3.89, 6.39, 5.5], [0.11, 0.05, 7.23], [1.36, 2.94, 7.82], [3.78, 4.12, 9.48], [5.1, 6.94, 10.15], [1.51, 0.54, 11.76], [2.42, 3.46, 12.4], [4.81, 4.47, 14.12], [1.06, 0.47, 16.39], [1.18, 5.1, 16.92], [3.63, 3.94, 18.7], [2.36, 1.08, 19.29], [6.19, 7.44, 20.99], [4.92, 4.57, 21.56], [2.49, 3.45, 23.25], [1.21, 0.59, 23.87], [6.52, 14.46, 2.62], [6.42, 9.87, 3.22], [4.0, 11.01, 4.99], [5.26, 13.89, 5.53], [1.46, 7.56, 7.26], [2.74, 10.39, 7.78], [5.18, 11.52, 9.52], [6.44, 14.44, 10.21], [3.21, 9.51, 12.17], [6.24, 11.96, 14.15], [4.83, 9.11, 14.77], [2.46, 7.94, 16.47], [2.57, 12.58, 16.96], [5.01, 11.43, 18.72], [3.74, 8.57, 19.27], [7.56, 14.92, 20.99], [6.3, 12.06, 21.56], [3.87, 10.93, 23.25], [2.59, 8.08, 23.87], [3.46, 1.57, 15.01]]}, "notes_on_the_results": {"doubts": ["For Ni in place of Ti, with one Ti vacancy, at the boundary: in this narrow cell it can travel through its periodic image, by a closed row of displaced atoms or by leaving a part of itself behind, which is no lone defect's route. Such forms, and the hops whose proposed paths do so, were set aside. ", "For Ni in place of Ti, with one Ti vacancy, at the boundary: its route along [10-1] passes a form with an atom on another element's site, and such routes weren't sought systematically.", "For Ni in place of Ti, with one Ti vacancy, at the boundary: its route along the normal to [10-1] passes a form with an atom on another element's site, and such routes weren't sought systematically."]}, "run_times": ["search for forms and paths on the learned potential PET-MAD, 3 runs (95 to 143 atoms): 37 to 6,034 s each on 16 vCPUs (AMD EPYC, AMD EPYC 9755).", "r²SCAN relaxations of forms, paths and saddles in the DFT code, 33 runs (95 to 143 atoms): 11 to 375 s each on one H100.", "force constants on the learned potential PET-MAD, from which DFT's optimiser starts, 26 runs (95 to 143 atoms): 36 to 250 s each on 8 vCPUs (AMD EPYC, AMD EPYC 9755, Intel Xeon).", "search for forms and paths on the learned potential PET-MAD, 26 runs (95 to 143 atoms): 2 to 2,848 s each on 8 vCPUs (AMD EPYC, AMD EPYC 9755, Intel Xeon).", "r²SCAN single point, with a search for lower electronic states, in the DFT code, 23 runs (95 to 384 atoms): 20 to 73 s each on one H100.", "PBEsol stresses of the perfect crystal, for its lattice, in the DFT code (6 atoms): 76 s on 16 vCPUs (AMD EPYC).", "PBEsol single point, with a search for lower electronic states, in the DFT code, 7 runs (95 to 144 atoms): 15 to 21 s each on one H100.", "RPBE stresses of the perfect crystal, for its lattice, in the DFT code (6 atoms): 59 s on 16 vCPUs (AMD EPYC).", "RPBE single point, with a search for lower electronic states, in the DFT code, 7 runs (95 to 144 atoms): 14 to 22 s each on one H100.", "r²SCAN relaxations of forms, paths and saddles in the DFT code, 10 runs (95 atoms): 270 to 3,400 s each on 8 vCPUs (AMD EPYC 9755).", "r²SCAN single point, with a search for lower electronic states, in the DFT code (96 atoms): 307 s on 8 vCPUs (AMD EPYC).", "PBEsol single point, with a search for lower electronic states, in the DFT code (96 atoms): 206 s on 8 vCPUs (AMD EPYC).", "RPBE single point, with a search for lower electronic states, in the DFT code (96 atoms): 165 s on 8 vCPUs (AMD EPYC).", "r²SCAN relaxation (95 atoms): 382 s on 8 vCPUs (AMD EPYC 9755).", "r²SCAN relaxation (383 atoms): 24 s on one H100."]}